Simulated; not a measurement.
{"material": "Pt(111) on Pd-ended PdCoO₂(0001) (delafossite structure)", "family": "metal films on metallic oxides", "design": {"metal": "Pt(111)", "substrate": "PdCoO2(0001):Pd"}, "interface": "Pt(111) on Pd-ended PdCoO₂(0001) (delafossite structure)", "metal_structure": "fcc", "model": "A clean film on a clean face, at 0 K. It is strained to a common cell with at least six of its atoms to a layer, and never to a smaller one or a multiple of that, even where the two lattices match, so it usually meets the face at many different sites. The work of adhesion is the work to part them, or twice the metal's surface energy if that is less. The contact angle follows from it by the Young–Dupré equation.", "method": "r²SCAN+rVV10 with PAW at 450 eV, in the DFT code. The learned potential PET-MAD searched for the face's reconstruction and the film's placing, and DFT relaxed the lowest that it found, with the ceramic's lower half held and the film's outer layers rigid. There is no dipole correction. Each material's crystal and surface energy, and an insulator's band edges, were calculated once beforehand, and aren't among this design's timed runs.", "check_against_measurements": {"summary": "No measurement of wetting was found for these crystals, so the values are unchecked. On insulating oxides and halides, the same method's changes were 0.73 J/m² off, against 0.84 for predicting none.", "properties": {}}, "warnings": ["This face's ending names its highest atoms, or an ionic crystal's highest cation, which needn't make up its whole outer plane."], "caution": "Some of these results are doubtful; see the notes after them.", "work_of_adhesion_J_per_m2": 4.2, "work_to_part_J_per_m2": 4.41, "work_to_part_before_sides_relax_J_per_m2": 4.44, "work_to_part_by_PET_MAD_J_per_m2": 3.58, "given_back_as_sides_relax_J_per_m2": {"film": 0.02, "ceramic": 0.01}, "contact_angle_degrees": 0, "metal_surface_energy_J_per_m2": 2.1, "ceramic_surface_energy_mean_of_both_faces_J_per_m2": 2.5, "first_layer_above_highest_ceramic_atom_angstrom": 2.32, "first_layer_to_nearest_ceramic_atom": {"Pt–Pd": {"least_angstrom": 2.5, "mean_angstrom": 2.6, "film_atoms": 7, "film_atoms_near_the_least": 7, "near_means_within_angstrom": 0.35}, "Pt–O": {"least_angstrom": 4.53, "mean_angstrom": 4.56, "film_atoms": 7, "film_atoms_near_the_least": 7, "near_means_within_angstrom": 0.35}, "Pt–Co": {"least_angstrom": 5.31, "mean_angstrom": 5.48, "film_atoms": 7, "film_atoms_near_the_least": 7, "near_means_within_angstrom": 0.35}}, "in_the_top_angstrom_of_a_cell_of_the_bare_face": "1 Pd", "area_angstrom2": 48.0, "film_principal_strains": [0.0136, 0.0136], "angle_as_laid_between_film_shortest_in_plane_bond_and_face_shortest_repeat_degrees": 21.8, "k_mesh": [4, 4, 1], "crystals": ["PdCoO₂ is indexed in R-3m, with a = 2.814 Å, c = 17.721 Å, as DFT relaxed it. It started from the Materials Project's entry mp-18919, which PET-MAD relaxed first."], "structure_relaxed_by_PET_MAD": {"cell_angstrom": [[-7.034, 2.437, 0.0], [-5.627, -4.873, 0.0], [0.0, 0.0, 30.005]], "elements": ["Pd", "Pd", "Pd", "Pd", "Pd", "Pd", "Pd", "O", "O", "O", "O", "O", "O", "O", "Co", "Co", "Co", "Co", "Co", "Co", "Co", "O", "O", "O", "O", "O", "O", "O", "Pd", "Pd", "Pd", "Pd", "Pd", "Pd", "Pd", "O", "O", "O", "O", "O", "O", "O", "Co", "Co", "Co", "Co", "Co", "Co", "Co", "O", "O", "O", "O", "O", "O", "O", "Pt", "Pt", "Pt", "Pt", "Pt", "Pt", "Pt", "Pt", "Pt", "Pt", "Pt", "Pt", "Pt", "Pt", "Pt", "Pt", "Pt", "Pt", "Pt", "Pt", "Pt", "Pt", "Pt", "Pt", "Pt", "Pt", "Pt", "Pt"], "positions_angstrom": [[-8.469, -3.26, 15.351], [-7.038, -0.81, 15.375], [-5.628, -3.237, 15.335], [-4.209, -0.832, 15.363], [-9.839, -0.824, 15.314], [-1.395, -0.805, 15.377], [-5.637, 1.638, 15.32], [-8.452, -3.255, 13.272], [-7.035, -0.816, 13.282], [-5.626, -3.236, 13.269], [-4.218, -0.813, 13.278], [-9.842, -0.817, 13.261], [-1.404, -0.805, 13.279], [-5.64, 1.63, 13.264], [-9.853, -2.438, 12.313], [-8.44, 0.002, 12.321], [-7.039, -2.435, 12.322], [-5.631, -0.001, 12.323], [-4.221, -2.434, 12.316], [-2.817, -0.0, 12.32], [-7.04, 2.442, 12.316], [-4.226, 0.808, 11.357], [-8.444, -1.622, 11.357], [-7.04, -4.056, 11.356], [-5.63, -1.623, 11.359], [-11.258, -1.621, 11.354], [-2.81, -1.624, 11.356], [-7.034, 0.815, 11.358], [-4.22, 0.812, 9.357], [-8.441, -1.624, 9.357], [-7.034, -4.061, 9.357], [-5.627, -1.624, 9.357], [-11.255, -1.624, 9.357], [-2.814, -1.624, 9.357], [-7.034, 0.812, 9.357], [-4.215, 0.807, 7.378], [-8.435, -1.63, 7.378], [-7.028, -4.067, 7.378], [-5.622, -1.63, 7.378], [-11.249, -1.63, 7.378], [-2.808, -1.63, 7.378], [-7.028, 0.807, 7.378], [-8.434, -3.255, 6.389], [-7.027, -0.819, 6.389], [-5.62, -3.255, 6.389], [-4.214, -0.819, 6.389], [-9.841, -0.819, 6.389], [-1.4, -0.819, 6.389], [-5.62, 1.618, 6.389], [-9.841, -2.443, 5.5], [-8.434, -0.006, 5.5], [-7.027, -2.443, 5.5], [-5.62, -0.006, 5.5], [-4.213, -2.443, 5.5], [-2.807, -0.006, 5.5], [-7.027, 2.43, 5.5], [-15.043, 0.152, 17.708], [-10.262, -0.564, 17.785], [-12.46, 1.152, 17.673], [-7.626, 0.467, 17.681], [-15.472, -2.643, 17.65], [-10.603, -3.35, 17.763], [-12.826, -1.658, 17.738], [-14.458, -1.392, 19.992], [-9.617, -2.083, 20.03], [-11.847, -0.337, 20.019], [-14.042, 1.402, 19.969], [-9.214, 0.716, 20.0], [-17.052, -2.445, 19.99], [-12.241, -3.132, 20.012], [-13.837, -2.895, 22.238], [-16.048, -1.154, 22.238], [-11.225, -1.85, 22.238], [-13.435, -0.11, 22.238], [-8.612, -0.806, 22.238], [-10.823, 0.934, 22.238], [-5.999, 0.238, 22.238], [-15.043, 0.122, 24.505], [-10.22, -0.574, 24.505], [-12.43, 1.167, 24.505], [-7.607, 0.47, 24.505], [-15.445, -2.663, 24.505], [-10.622, -3.359, 24.505], [-12.832, -1.618, 24.505]]}, "structure_relaxed_by_DFT": {"cell_angstrom": [[-7.034, 2.437, 0.0], [-5.627, -4.873, 0.0], [0.0, 0.0, 30.005]], "elements": ["Pd", "Pd", "Pd", "Pd", "Pd", "Pd", "Pd", "O", "O", "O", "O", "O", "O", "O", "Co", "Co", "Co", "Co", "Co", "Co", "Co", "O", "O", "O", "O", "O", "O", "O", "Pd", "Pd", "Pd", "Pd", "Pd", "Pd", "Pd", "O", "O", "O", "O", "O", "O", "O", "Co", "Co", "Co", "Co", "Co", "Co", "Co", "O", "O", "O", "O", "O", "O", "O", "Pt", "Pt", "Pt", "Pt", "Pt", "Pt", "Pt", "Pt", "Pt", "Pt", "Pt", "Pt", "Pt", "Pt", "Pt", "Pt", "Pt", "Pt", "Pt", "Pt", "Pt", "Pt", "Pt", "Pt", "Pt", "Pt", "Pt", "Pt"], "positions_angstrom": [[-8.454, -3.266, 15.339], [-7.036, -0.821, 15.376], [-5.626, -3.266, 15.31], [-4.205, -0.843, 15.334], [-9.867, -0.815, 15.294], [-1.374, -0.817, 15.372], [-5.592, 1.619, 15.302], [-8.45, -3.257, 13.274], [-7.033, -0.817, 13.293], [-5.622, -3.238, 13.261], [-4.215, -0.819, 13.276], [-9.842, -0.82, 13.25], [-1.4, -0.808, 13.288], [-5.635, 1.626, 13.255], [-9.848, -2.441, 12.306], [-8.437, -0.001, 12.321], [-7.036, -2.436, 12.32], [-5.628, -0.003, 12.321], [-4.217, -2.437, 12.308], [-2.811, -0.002, 12.317], [-7.036, 2.438, 12.312], [-4.222, 0.804, 11.351], [-8.439, -1.623, 11.353], [-7.038, -4.058, 11.353], [-5.63, -1.624, 11.354], [-11.256, -1.624, 11.346], [-2.805, -1.624, 11.351], [-7.033, 0.811, 11.356], [-4.22, 0.812, 9.357], [-8.441, -1.624, 9.357], [-7.034, -4.061, 9.357], [-5.627, -1.624, 9.357], [-11.255, -1.624, 9.357], [-2.814, -1.624, 9.357], [-7.034, 0.812, 9.357], [-4.215, 0.807, 7.378], [-8.435, -1.63, 7.378], [-7.028, -4.067, 7.378], [-5.622, -1.63, 7.378], [-11.249, -1.63, 7.378], [-2.808, -1.63, 7.378], [-7.028, 0.807, 7.378], [-8.434, -3.255, 6.389], [-7.027, -0.819, 6.389], [-5.62, -3.255, 6.389], [-4.214, -0.819, 6.389], [-9.841, -0.819, 6.389], [-1.4, -0.819, 6.389], [-5.62, 1.618, 6.389], [-9.841, -2.443, 5.5], [-8.434, -0.006, 5.5], [-7.027, -2.443, 5.5], [-5.62, -0.006, 5.5], [-4.213, -2.443, 5.5], [-2.807, -0.006, 5.5], [-7.027, 2.43, 5.5], [-15.042, 0.142, 17.694], [-10.21, -0.586, 17.764], [-12.438, 1.173, 17.652], [-7.623, 0.478, 17.677], [-15.476, -2.638, 17.622], [-10.657, -3.344, 17.756], [-12.836, -1.601, 17.725], [-14.472, -1.386, 19.922], [-9.618, -2.084, 19.955], [-11.85, -0.333, 19.94], [-14.046, 1.41, 19.916], [-9.215, 0.73, 19.927], [-17.053, -2.45, 19.92], [-12.25, -3.122, 19.949], [-13.849, -2.894, 22.145], [-16.06, -1.153, 22.145], [-11.237, -1.849, 22.145], [-13.447, -0.109, 22.145], [-8.624, -0.805, 22.145], [-10.835, 0.936, 22.145], [-6.011, 0.239, 22.145], [-15.055, 0.123, 24.412], [-10.232, -0.573, 24.412], [-12.442, 1.168, 24.412], [-7.619, 0.471, 24.412], [-15.457, -2.662, 24.412], [-10.634, -3.358, 24.412], [-12.844, -1.617, 24.412]]}, "work_of_adhesion_is_capped": "The calculated work to part is larger than the metal's own work of cohesion, so the work of adhesion is the latter. The work to part is the interface's, and a margin of under about 0.1 J/m² doesn't settle which would break first.", "notes_on_the_results": {"known_limit": "There is no Hubbard U, and no spin unless the metal is a magnet, so the oxide's metal ions at the cut face may be poorly described. "}, "run_times": ["search of a film's placings with PET-MAD (84 atoms): 23 s on 16 vCPUs (Intel Xeon).", "r²SCAN+rVV10 relaxation of a slab, 5 runs (28 to 84 atoms): 69 to 213 s each on 16 vCPUs (AMD EPYC, Intel Xeon)."]}